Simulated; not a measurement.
{"formula": "Ba7Ru4O15Br2", "space_group": "R-3m", "property": "orbital make-up of the electronic states", "method": {"name": "r²SCAN, with Löwdin's projections of the states", "program": "our DFT code", "known_error": "In our tests on 61 crystals, our DFT code and VASP agreed within 0.05 eV on a centre and 1 point on a share nine times in ten, but another choice of orbitals often changes a share by 10 to 60% of itself, and typically moves a centre by 0.1 eV, or by 0.3 for an early metal's d and 0.7 for a metal's p."}, "notes": ["Our DFT code projects the states on free atoms' orbitals, made orthogonal by Löwdin's method, and our own script averages over energy, so counts and shares are approximate.", "A shell's centre is the mean energy of the middle 80% of its filled states, over all its element's atoms, and its marks are the means around their 10% and 90% points. Its count includes its share of the bonds, so a formally empty shell has one too.", "What a shell has below the lowest energy that is counted, as in the 2s bands of N, O and F, is left out, so its count can be short.", "Energies are from the Fermi level, and states are counted down to −12 eV, or −17 for Ba 5p. A shell may have gaps between its marks, so its centre is a mean and needn't be a level. Weight in a distant band can pull a mark far out, and the centre too.", "Densities of states are of both spins, and are converged to about 5%, except beside narrow peaks and in dips. Those at the Fermi level are averaged over about 0.1 eV, so beside a steep edge they take in its tail.", "The rest of the states lies in shells that aren't named, such as most elements' outer s, or in no orbital, as between the atoms. Most metals' empty p shells aren't projected on, so their neighbours' counts and shares take in part of that weight.", "The empty d shell of Ba is projected on for the shares, and not for the counts.", "The d shell of Ba is wide enough to take in part of the neighbours' states, so its weight at the Fermi level can be too high.", "These states are calculated without spin–orbit coupling, which would split Ba 5p and Br 4p.", "The remaining notes are on the crystal's structure and ground state.", "Without a U, r²SCAN can turn an insulating oxide or halide with moments into a metal.", "r²SCAN can give a metal moments that are too large, or that the real one lacks, and can choose the wrong order."], "caution": "The crystal's structure or ground state is in some doubt; see the notes after the results.", "structure": {"cell": {"a": 5.816, "c": 52.951}, "sites": [["Ba", "3a", 0, 0, 0], ["Ba", "6c", 0, 0, 0.0814], ["Ba", "6c", 0, 0, 0.2089], ["Ba", "6c", 0, 0, 0.2876], ["Ru", "6c", 0, 0, 0.3535], ["Ru", "6c", 0, 0, 0.4047], ["O", "9e", 0.5, 0, 0], ["O", "18h", 0.1513, 0.8487, 0.6221], ["O", "18h", 0.1604, 0.8396, 0.4226], ["Br", "6c", 0, 0, 0.1439]], "relaxed_in": "r²SCAN", "starting_structure": "a measured one from the Crystallography Open Database"}, "values": {"filled_shells": {"Ba 5p": {"electrons_per_atom": 5.9, "centre_eV": -12.65, "lower_mark_eV": -13.2, "upper_mark_eV": -11.5}, "Ru 4d": {"electrons_per_atom": 5.7, "centre_eV": -4.54, "lower_mark_eV": -6.8, "upper_mark_eV": -0.8}, "O 2p": {"electrons_per_atom": 5.0, "centre_eV": -3.92, "lower_mark_eV": -6.4, "upper_mark_eV": -1.9}, "Br 4p": {"electrons_per_atom": 5.7, "centre_eV": -3.82, "lower_mark_eV": -4.3, "upper_mark_eV": -3.4}}, "states_at_the_fermi_level_per_eV_per_atom": 0.079, "mean_states_per_eV_per_atom_in_ranges_from_the_fermi_level": {"−1.5 to 0 eV": 0.29, "−0.3 to 0 eV": 0.077, "0 to 0.3 eV": 0.08, "0 to 1.5 eV": 0.24}, "shares_at_the_fermi_level_percent": {"Ru 4d": 67, "O 2p": 29, "Ba 5d": 2, "the rest": 2}, "states_at_the_fermi_level_per_eV_per_atom_of_its_element": {"Ba 5d": 0.007, "Ru 4d": 0.37, "O 2p": 0.043, "Br 4p": 0.0}}, "ground_state": {"method": "r²SCAN", "program": "our DFT code", "energy_above_hull_meV_per_atom": 0, "magnetic_order": "ferrimagnetic", "kind_of_order_is_decided_in_this_method": false}, "notes_on_the_results": {"notes": ["Within 1.5 eV of the Fermi level the density of states, per eV and atom and averaged over about 0.1 eV, is highest (0.78) at +0.75 eV. It stays above half of that from +0.43 to +0.88 eV. Unaveraged, it is under 0.002, as in a gap or a very light band, from about +1.10 to +1.70 eV.", "The remaining notes are on the crystal's structure and ground state.", "The magnetic order is undecided, since the lowest states are too close to rank with confidence.", "The Ru ions lie on a symmetry axis and, by a rough count from the net moment, may have their d level partly filled, and no run started from a Jahn–Teller distortion that alternates from ion to ion. So r²SCAN could have missed a gap that needs such a distortion, or an order of the orbitals or charges.", "The ground state leaves out spin–orbit coupling, which is strong on Ru, and can change or remove the moments, and with them the order and any gap."]}, "run_times": {"this_property": ["Our DFT code, r²SCAN single point with density of states, 2 runs (28 atoms, 7×7×7 k-mesh, 13×13×13 k-mesh for the density of states, spin-polarised): 21 to 25 min each on 16 vCPUs (AMD EPYC).", "Of these, the runs added for the analysis of the shells (methods run: r²SCAN) used 6.6 vCPU-hours.", "Of these, the runs added for the analysis of the Fermi level (methods run: r²SCAN) used 5.5 vCPU-hours.", "A calculation may also rest on runs that weren't added for it."]}}